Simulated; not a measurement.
{"formula": "SrAlF5", "space_group": "P2_1/c", "property": "point defect", "of": {"defect": "interstitial Al"}, "method": {"name": "HSE06 supercell at one k-point, with the atoms held where r²SCAN left them after a search in PBEsol, and corrected for its size", "program": "VASP 6.6.1, with our DFT code for the band gap and the permittivities, and pydefect 0.10.1 for the correction"}, "notes": ["Charges from +3 to +1 were calculated, in a supercell of 112 atoms whose images lie 11.6 Å apart. There, at one mean-value k-point, away from Γ, VASP relaxed eight defect structures with PBEsol, and then, with r²SCAN, the best at each charge that the defect held. A relaxation stops, often at its first step in the second functional, once it is predicted to gain under 4 meV more in the first or 8 meV in the second, and that gain is counted. One that runs out of steps may have up to 50 meV left. The size correction (after Kumagai and Oba) uses a static permittivity of 6.6 to 7.2 by axis.", "Only its likeliest places were calculated, so a lower one may have been missed. Only the nearest neighbours are listed, so longer bonds may be left out.", "The remaining notes are on the crystal's structure and ground state.", "The gap of a halide in r²SCAN is typically 25 to 35% too narrow, by our tests."], "caution": "Some of these results are doubtful; see the notes after them.", "values": {"host_band_gap_eV": 9.82, "stable_charges": null, "transition_levels": [{"charges": "+3/+1", "above_valence_band_eV": 6.61, "below_conduction_band_eV": 3.21}, {"charges": "+1/0", "above_valence_band_eV": null, "below_conduction_band_eV": null}]}, "structure": {"cell": {"a": 8.93, "b": 7.446, "c": 13.425, "beta": 127.51}, "sites": [["Sr", "4e", 0.1752, 0.2183, 0.3595], ["Sr", "4e", 0.2642, 0.7202, 0.5395], ["Al", "4e", 0.2961, 0.206, 0.6641], ["Al", "4e", 0.3052, 0.6962, 0.3133], ["F", "4e", 0.0747, 0.2142, 0.6367], ["F", "4e", 0.1179, 0.7303, 0.1507], ["F", "4e", 0.1517, 0.5616, 0.3314], ["F", "4e", 0.2226, 0.611, 0.8489], ["F", "4e", 0.2295, 0.0511, 0.5428], ["F", "4e", 0.2392, 0.1111, 0.0604], ["F", "4e", 0.3704, 0.0122, 0.7757], ["F", "4e", 0.3978, 0.1628, 0.3023], ["F", "4e", 0.458, 0.6901, 0.7865], ["F", "4e", 0.4906, 0.6811, 0.4766]], "relaxed_in": "r²SCAN", "starting_structure": "a measured one from the Crystallography Open Database"}, "ground_state": {"method": "r²SCAN", "program": "our DFT code", "energy_above_hull_meV_per_atom": 0, "magnetic_order": "none"}, "notes_on_the_results": {"notes": ["VASP then ran HSE06 on three of the defect's structures and on the perfect cell, with the atoms held. Those are the states that were stable in r²SCAN or might become so, and the hybrid hasn't tested any other charge. The valence-band top is the perfect cell's highest level, moved by r²SCAN's step from its k-point to the true top, and the gap of 9.8 eV is HSE06's by our DFT code.", "The study in r²SCAN has these doubts. No charge more negative than +1 was calculated. The defect may rearrange again to take more carriers, so which of those are stable isn't known. The hybrid ran only on its structures, so a level beside a charge of 0 isn't settled here either.", "As the Fermi level rises through the gap, the defect's charge seems to go from +3 to +1, then 0. (+3/+1) lies 6.61 eV above the valence-band top and 3.21 eV below the conduction-band bottom. It takes more than one electron at once (negative U), and there the charge +2 lies 0.82 eV higher. (+1/0) isn't settled: at a charge of 0, its electron might trap itself in so polar a crystal, and no distortion that would trap it was calculated. It isn't known whether the defect can turn negative.", "Counting from the valence-band top, the study from r²SCAN's energies, in the same gap, has (+3/+1) at 6.66 eV; (+1/0) not settled. Not all of that study's levels are settled.", "At a charge of +3, it has 6 F at 1.79 to 1.82 Å. At a charge of +1, it has 5 F at 1.79 to 2.06 Å, and 2 F atoms have moved 1.0 Å off their sites.", "HSE06 often makes so wide a gap too narrow, by a few tenths of an eV or, in the widest, by over 2 eV, so levels may lie further from one edge or both than is given, and one just inside the true gap may be missed."], "on_the_method": {"known_error": "This sort of defect wasn't checked systematically, but donors' levels deeper than 0.1 eV were 0.3 eV from measured ones on average, and anion vacancies' 0.5 eV."}}, "run_times": {"this_property": ["Our DFT code, r²SCAN single point (56 atoms, 18 k-points): 13 s on 16 vCPUs (Intel Xeon).", "Our DFT code, HSE06 single point with band energies (56 atoms, 8 k-points, bands at 2 k-points): 1.7 min on 32 vCPUs (AMD EPYC).", "Our DFT code, r²SCAN single point with band energies (56 atoms, 36 k-points, bands at 4 k-points): 33 s on 16 vCPUs (Intel Xeon).", "Our DFT code, r²SCAN DFPT Γ-point phonons, permittivity and Born charges with their ground state (56 atoms, 18 k-points, further k-points of its own for the field's response): 5.7 min on 16 vCPUs (Intel Xeon).", "pydefect, finite-size charge corrections, 14 runs: 2 to 4 s each on 4 vCPUs, summing to 32 s.", "Its runs, timed or not, include those on the perfect crystal, and the semilocal search for the defect's structures."]}}